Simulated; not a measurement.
{"formula": "Hf9W4Ni", "space_group": "P6_3/mmc", "property": "relaxed structure and formation energy", "method": {"name": "r²SCAN", "program": "dft", "known_error": "On alloys and other crystals with few anions or none in our tests, it missed measured formation enthalpies by 0.05 eV per atom and volumes by 1.5% on average. Its competing phases and elements may have used any of our builds. Put on one zero, their energies agreed within 0.13 meV per atom in nine of ten, but about one magnetic run in fifty ended in another state."}, "notes": ["A learned potential took the relaxation's first steps, and DFT finished it. No distortion of lower symmetry was looked for, except any that an order of spins or orbitals brings, so the crystal may be unstable against one.", "The values with spin–orbit coupling rest on a further run, with no atom moved. All the others leave it out.", "The hull is built from a list of measured and predicted phases of these elements, in the same method. Most of those were relaxed by a learned potential and then loosely by DFT, which in a few left the potential's cell as it was.", "In our tests the cohesive energies of 22 transition metals missed by 0.4 eV per atom on average, and a compound carries its elements' errors in proportion.", "The states at the Fermi level are averaged over about 0.1 eV.", "A label such as Hf1 counts that element's sites, in the structure's order.", "The formation energy is relative to hcp Hf, bcc W and ferromagnetic fcc Ni.", "Our list of phases has no other structure of this formula, so none was compared."], "structure": {"cell": {"a": 8.684, "c": 8.437}, "sites": [["Hf", "6h", 0.542, 0.084, 0.25], ["Hf", "12k", 0.2, 0.4, 0.0588], ["W", "2a", 0, 0, 0], ["W", "6h", 0.8886, 0.7772, 0.25], ["Ni", "2c", "1/3", "2/3", 0.25]], "relaxed_in": "r²SCAN", "before_relaxation": {"source": "a calculated one from the Materials Project", "space_group": "P6_3/mmc", "cell": {"a": 8.722, "c": 8.482}, "sites": [["Hf", "6h", 0.5411, 0.0822, 0.25], ["Hf", "12k", 0.1993, 0.3986, 0.0587], ["W", "2a", 0, 0, 0], ["W", "6h", 0.8883, 0.7766, 0.25], ["Ni", "2c", "1/3", "2/3", 0.25]]}}, "values": {"formation_energy_eV_per_atom": -0.15, "energy_above_hull_meV_per_atom": 0, "cohesive_energy_eV_per_atom": 6.85, "band_gap_eV": 0.0, "states_at_fermi_level_per_eV_per_atom": 0.91, "unenhanced_sommerfeld_coefficient_mJ_per_K2_per_mol_of_atoms": 2.14, "density_g_per_cm3": 14.47, "volume_Å3_per_atom": 19.68, "magnetic_order": "none", "formation_energy_with_spin_orbit_eV_per_atom": -0.149, "band_gap_with_spin_orbit_eV": 0.0, "states_at_fermi_level_with_spin_orbit_per_eV_per_atom": 0.89, "dimensions_of_bonding": 3, "is_polar": false, "nearest_neighbours_Å": {"Hf–Ni": 2.57, "W–W": 2.69, "Hf–W": 2.9}, "neighbours": {"Hf1": "2 W at 2.90 Å, 1 Ni at 3.14 Å and 10 Hf (4 at 3.19 and 6 at 3.25 Å)", "Hf2": "1 Ni at 2.57 Å, 4 W (1 at 2.93, 1 at 3.05 and 2 at 3.07 Å) and 9 Hf at 3.17 to 3.47 Å", "W1": "6 W at 2.69 Å and 6 Hf at 3.05 Å [icosahedron]", "W2": "4 W (2 at 2.69 and 2 at 2.90 Å) and 8 Hf (2 at 2.90, 2 at 2.93 and 4 at 3.07 Å) [icosahedron]", "Ni": "9 Hf (6 at 2.57 and 3 at 3.14 Å)"}, "lowest_mixture_of_other_formulas": [{"formula": "HfW2", "space_group": "Fd-3m", "share_of_atoms": 0.429, "formation_energy_eV_per_atom": -0.166, "structure_is_from": "the Materials Project"}, {"formula": "Hf", "share_of_atoms": 0.429}, {"formula": "HfNi", "space_group": "Cmcm", "share_of_atoms": 0.143, "formation_energy_eV_per_atom": -0.5, "structure_is_from": "the Materials Project"}], "energy_above_that_mixture_meV_per_atom": -8}, "notes_on_the_results": {"notes": ["The relaxed crystal is itself among the listed phases, one from the Materials Project, and the Materials Project or the COD lists a sample in its space group.", "No lower state came from starting with parallel or opposed spins."]}, "run_times": {"relaxation_and_ground_state": ["The learned potential PET-OMat, first guess at the structure, which DFT may not use (28 atoms): 8 s on 4 vCPUs (Intel Xeon).", "r²SCAN single point, 14 runs (28 atoms): from 42 s (80 k-points, light settings) to 3.0 min (80 k-points, spin-polarised, light settings) on 4 vCPUs, summing to 21 min.", "r²SCAN single point (56 atoms, 40 k-points, spin-polarised, light settings): 89 s on 16 vCPUs (Intel Xeon).", "r²SCAN relaxation (28 atoms, 5×5×5 k-mesh, 4 steps): 27 s on 16 vCPUs (AMD EPYC).", "r²SCAN single point with band energies (28 atoms, 5×5×5 k-mesh, bands at 58 k-points): 2.3 min on 4 vCPUs (Intel Xeon Platinum 8375C).", "r²SCAN single point with density of states (28 atoms, 4×4×4 k-mesh, 8×8×8 k-mesh for the density of states): 84 s on 4 vCPUs (AMD EPYC 9R45).", "r²SCAN+SOC single point with density of states (28 atoms, 4×4×4 k-mesh, 8×8×8 k-mesh for the density of states): 7 s on one H100 GPU.", "Together these used 2.1 vCPU-hours and 7 s of an H100."]}}